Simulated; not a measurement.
{"formula": "Al2AsP", "space_group": "P-4m2", "property": "point defect", "of": {"defect": "Mg on Al's site"}, "method": {"name": "DD-RSH-CAM supercell at one k-point, with the atoms held where r²SCAN left them after a search in PBEsol, and corrected for its size", "program": "VASP 6.6.1, with our DFT code for the band gap and the permittivities, and pydefect 0.10.1 for the correction", "known_error": "Four deep acceptors' levels were 0.4 to 1.2 eV deeper than measured."}, "notes": ["Charges from +1 to −1 were calculated, in a supercell of 48 atoms whose images lie 10.4 Å apart. There, at one mean-value k-point, away from Γ, VASP relaxed nine defect structures with PBEsol, and then, with r²SCAN, the best at each charge that the defect held. A relaxation stops, often at its first step in the second functional, once it is predicted to gain under 4 meV more in the first or 8 meV in the second, and that gain is counted. One that runs out of steps may have up to 50 meV left. The size correction (after Kumagai and Oba) uses a static permittivity of 9.8 to 9.9 by axis.", "The remaining notes are on the crystal's structure and ground state.", "The gap in r²SCAN is typically 20 to 30% too narrow, by our tests."], "caution": "Some of these results are doubtful; see the notes after them.", "values": {"stable_charges": null, "transition_levels": null}, "structure": {"cell": {"a": 3.943, "c": 5.578}, "sites": [["Al", "2g", 0, 0.5, 0.2581], ["As", "1a", 0, 0, 0], ["P", "1c", 0.5, 0.5, 0.5]], "relaxed_in": "r²SCAN", "starting_structure": "a calculated one, made by putting other elements into a structure from the Materials Project or the Crystallography Open Database and relaxing it with the learned potential PET-OMat"}, "ground_state": {"method": "r²SCAN", "program": "our DFT code", "energy_above_hull_meV_per_atom": 7, "magnetic_order": "none"}, "notes_on_the_results": {"notes": ["VASP then ran DD-RSH-CAM on three of the defect's structures and on the perfect cell, with the atoms held. Those are the states that were stable in r²SCAN or might become so, and the hybrid hasn't tested any other charge. The valence-band top is the perfect cell's highest level, moved by r²SCAN's step from its k-point to the true top, and the gap of 2.1 eV is DD-RSH-CAM's by our DFT code. DD-RSH-CAM's share of exact exchange falls from 100% at short range to 13% at long range, which is the inverse of the crystal's electronic permittivity, and is half way between at 0.4 Å.", "Its levels in DD-RSH-CAM aren't settled, since at a charge of 0 a carrier has a wide orbital, which in so small a cell gains up to 0.2 eV too much by exchange with itself.", "Counting from the valence-band top, the study from r²SCAN's energies, in HSE06's gap of 1.9 eV, has (0/−1) at 0.50 eV. That puts (0/−1) 1.42 eV below HSE06's conduction-band bottom. That study's energy at a charge of 0 isn't plain r²SCAN's, whose self-interaction tends to spread a carrier. The trapped hole's energy is taken from its orbital, as calculated in the same structure without that carrier.", "These further numbers aren't settled. By DD-RSH-CAM's own states, at 0 and −1, (0/−1) lies 0.50 eV above the valence-band top. The energy of so spread a hole depends on the cell. At its one k-point, the perfect crystal's highest filled level lies 0.32 eV below the valence-band top, and the hole gains up to 0.23 eV by exchange with itself.", "Another form of this crystal is 3 meV per atom lower, so this one may be unstable to a distortion that this supercell can't hold."]}, "run_times": {"this_property": ["Our DFT code, r²SCAN DFPT permittivity and Born charges with their ground state (4 atoms, 245 k-points, 700-point k-mesh for the density and further k-points of its own for the field's response): 4 s on one H100 GPU.", "Our DFT code, RPA@r²SCAN dielectric matrix at one q-point with its ground state (4 atoms, 4 k-points, 779 empty bands, 150 eV screening cutoff): 6 s on 4 vCPUs (AMD EPYC).", "Our DFT code, DD-RSH-CAM single point (4 atoms, 108 k-points): 12 s on 16 vCPUs (AMD EPYC).", "Our DFT code, r²SCAN single point (4 atoms, 96 k-points): 5 s on 4 vCPUs (AMD EPYC).", "Our DFT code, HSE06 single point (4 atoms, 108 k-points): 10 s on 16 vCPUs (AMD EPYC).", "Our DFT code, r²SCAN single point with band energies (4 atoms, 216 k-points, bands at 4 k-points): 6 s on 4 vCPUs (AMD EPYC).", "Our DFT code, r²SCAN DFPT Γ-point phonons, permittivity and Born charges with their ground state (4 atoms, 245 k-points, 700-point k-mesh for the density and further k-points of its own for the field's response): 57 s on 4 vCPUs (AMD EPYC).", "pydefect, finite-size charge corrections, 13 runs: 2 to 3 s each on 4 vCPUs, summing to 32 s.", "Its runs, timed or not, include those on the perfect crystal, and the semilocal search for the defect's structures."]}}